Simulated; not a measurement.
{"formula": "Ag2IrCl8", "space_group": "C2/m", "property": "a calculation that gave no result", "of": {"calculation": "magnetocrystalline anisotropy", "settings": {"functional": "r2SCAN", "self-consistent": false}}, "method": {"name": "magnetocrystalline anisotropy, for the crystal as relaxed in r²SCAN+rVV10", "program": "dft"}, "notes": ["The remaining notes are on the crystal's structure and ground state.", "The ground state's two gaps alone don't show whether spin–orbit coupling has inverted the bands.", "Without a U, the gap in r²SCAN+rVV10 of a compound with moments on an open d shell can be several times too narrow.", "The magnetic orders were compared without spin–orbit coupling, which is strong on Ir, and can change which is lowest.", "r²SCAN+rVV10 can choose the wrong magnetic order, or give one to a crystal that really has none."], "caution": "The crystal's structure or ground state is in some doubt; see the notes after the results.", "structure": {"cell": {"a": 10.374, "b": 9.064, "c": 6.66, "beta": 113.41}, "sites": [["Ag", "4i", 0.1536, 0, 0.5791], ["Ir", "2a", 0, 0, 0], ["Cl", "4i", 0.2268, 0, 0.2688], ["Cl", "4i", 0.3963, 0, 0.8693], ["Cl", "8j", 0.0646, 0.178, 0.8048]], "relaxed_in": "r²SCAN+rVV10", "starting_structure": "a calculated one from the Alexandria database"}, "ground_state": {"method": "r²SCAN+rVV10", "program": "dft", "energy_above_hull_meV_per_atom": 87, "magnetic_order": "ferromagnetic", "kind_of_order_is_decided_in_this_method": false}, "notes_on_the_results": {"notes": ["The anisotropy is not settled, since second variation couldn't be solved, and self-consistent runs alone aren't made for an order of so low a symmetry. The finest k-mesh has 147 points, with a smearing of 0.1 eV.", "The remaining notes are on the crystal's structure and ground state.", "The magnetic order is undecided, since the lowest states are too close to rank with confidence."]}, "run_times": {"this_calculation": ["r²SCAN single point with force-theorem magnetic anisotropy, stopped by an error (11 atoms, 60 k-points, spin-polarised): 37 s on 16 vCPUs (Intel Xeon).", "r²SCAN single point (11 atoms, 60 k-points, spin-polarised): 71 s on 4 vCPUs (Intel Xeon).", "r²SCAN single point (11 atoms, 147 k-points, spin-polarised): 11 s on 16 vCPUs (AMD EPYC).", "pymatgen, Ewald sums of magnetic dipoles: 1 s on 4 vCPUs (Intel Xeon).", "Together these used 18 vCPU-minutes."]}}